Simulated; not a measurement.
{"formula": "Mg3Al2Si3O12", "space_group": "Ia-3d", "property": "the electronic and static permittivities, Born charges and optical vibrations at Γ", "method": {"name": "the dielectric response, starting from the crystal as relaxed in LDA", "program": "our DFT code", "run_in": "LDA", "as_run": ["Our DFT code calculated the response to a field and the vibrations at Γ by perturbation theory in LDA, for the relaxed crystal."], "by_quantity": ["birefringence: LDA, of the electrons alone, at long wavelengths; in size", "refractive index: LDA, of the electrons alone, at long wavelengths"], "in_general": "Perturbation theory gives the electronic permittivity and, except in most magnets, the Born charges. Where it can't take the ground state's functional, another stands in. Harmonic vibrations give the ions' part. Against measurements, r²SCAN's electronic permittivity was typically 5% off (HSE06's 2%), at worst 31% high or 66% low, and the top frequency 3%. Across 120 crystals, r²SCAN's static permittivity was typically 4% off below 20, and 21% above. Our DFT code gives the electrons' response and force constants. A repeat uses VASP. Our own scripts take slopes where runs give only forces or Berry phases, impose symmetry and sum rules, find the modes, and apply Gonze and Lee's formulas."}, "notes": ["Our DFT code calculated the response to a field and the vibrations at Γ by perturbation theory in LDA, for the relaxed crystal."], "values": {"electronic_permittivity": 3.1, "static_permittivity": 12.6, "refractive_index": 1.762, "birefringence": 0, "lowest_optical_vibration_at_Γ_in_cm⁻¹": 132, "highest_vibration_at_Γ_without_the_longitudinal_shift_in_cm⁻¹": 1063, "highest_vibration_at_Γ_with_the_longitudinal_shift_in_cm⁻¹": 1063}, "structure": {"cell": {"a": 11.349}, "sites": [["Mg", "24c", 0.125, 0, 0.25], ["Al", "16a", 0, 0, 0], ["Si", "24d", 0.375, 0, 0.25], ["O", "96h", 0.0326, 0.5518, 0.347]], "relaxed_in": "LDA", "starting_structure": "a measured one from the Crystallography Open Database"}, "notes_on_the_results": {"notes": ["Electronic permittivity ε∞, with the ions held: 3.10. Well below the gap and above the vibrations, the mean gives a refractive index of 1.762.", "Born charges in e, as means over directions: Mg +2.26 (principal values +1.97, +2.39 and +2.41), Al +3.09 (principal values +2.72, +3.28 and +3.28), Si +3.07, O −1.85 (principal values −2.38, −1.61 and −1.56).", "Static permittivity, with the ions free and the cell held: 12.6. Of the 9.46 that the ions add to the mean, 2.08 comes from the vibration at 194 cm⁻¹ (kinetic energy 81% Mg and 11% O), 1.95 from that at 139 cm⁻¹ (70% Mg and 19% O) and 1.01 from that at 452 cm⁻¹ (54% Al and 40% O). The lowest vibration that adds 0.1 or more is at 134 cm⁻¹ (57% O, 20% Si and 13% Al), and adds 0.75. The polar vibrations' mean frequency, weighted by what each adds and taken over inverse squares, is 204 cm⁻¹.", "Optical vibrations at Γ, without the longitudinal shift, run from 132 to 1063 cm⁻¹, and number 237. The lowest one's kinetic energy is 75% Mg and 22% O, and the highest one's 62% O and 37% Si. With the field that a long polar wave brings, the polar vibrations reach 1052 cm⁻¹ at most, so the highest frequency is still the 1063 of one that isn't polar."]}, "run_times": {"this_calculation": ["Our DFT code, LDA DFPT Γ-point phonons, permittivity and Born charges with their ground state (80 atoms, 3×3×3 k-mesh, 3×3×3 k-mesh for the density and further k-points of its own for the field's response): 2.0 min on 16 vCPUs (AMD EPYC)."]}}